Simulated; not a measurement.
{"formula": "BaRh5As3", "space_group": "Cmcm", "property": "optical response and colour of a metal", "method": {"name": "r²SCAN", "program": "dft", "known_error": "In our tests on 21 metals, its reflectance near 633 nm missed the measured one by 4 percentage points in the median, but by 19 to 28 in copper, TiN and AuAl₂, and in an earlier test by 38 in VN."}, "notes": ["The spectrum is that of independent particles, without local fields or spin–orbit coupling. The free electrons' damping isn't calculated, but taken as 0.1 eV. The transitions between bands are smeared by 0.1 eV, and their lifetimes, which would smooth peaks and dips, are left out.", "A reflectance is a flat surface's at normal incidence, and the colour is that of its mirror reflection in daylight. They and ε are means over polarisations. The film is free-standing and has that mean ε, and the sunlight is AM1.5G. The sphere is far smaller than the wavelength, and a value for a range is a mean over photon energy.", "The lowest plasmon is taken as the first energy at which ε₁ rises through zero with an ε₂ under 2, or under 5 if that zero is sharp. The strongest peak of energy loss can lie far higher. Over 8 eV ε₁ often grazes zero, so the plasmon can be many eV wide, and another zero could have counted. Its energy hasn't been tested against measurement."], "values": {"unscreened_plasma_energy_of_free_electrons_eV": 1.94, "least_unscreened_plasma_energy_over_polarisations_eV": 1.72, "polarisation_of_plasmon_and_onset": "along a", "lowest_plasmon_eV": 16.79, "interband_onset_eV": null, "reflectance_percent": {"450 nm": 53, "550 nm": 54, "633 nm": 57, "650 nm": 57}, "permittivity_at_633_nm": {"ε1": 0.03, "ε2": 24}, "interband_ε2": {"0.5 eV": 57, "0.75 eV": 42, "1 eV": 31, "1.25 eV": 27, "1.5 eV": 28, "2 eV": 23, "3 eV": 12, "5 eV": 6.7}, "colour_CIELAB": {"L*": 79, "a*": 1, "b*": 2, "C*": 2}, "sunlight_absorbed_by_an_opaque_piece_percent": 44, "daylight_through_a_10_nm_film_percent": 22, "width_of_hyperbolic_range_eV": 0.0, "absorption_of_a_small_sphere_in_water_um2_per_um3": {"400 to 700 nm": 15, "700 to 1350 nm": 4.3}, "mean_interband_ε2_from_800_to_2500_nm": 35}, "structure": {"cell": {"a": 3.995, "b": 12.687, "c": 12.641}, "sites": [["Ba", "4c", 0, 0.1637, 0.25], ["Rh", "4a", 0, 0, 0], ["Rh", "8f", 0, 0.2004, 0.5683], ["Rh", "8f", 0, 0.4413, 0.1396], ["As", "4c", 0, 0.8947, 0.25], ["As", "8f", 0, 0.3838, 0.5407]], "relaxed_in": "r²SCAN", "starting_structure": "a calculated one from the Alexandria database"}, "ground_state": {"method": "r²SCAN", "program": "dft", "energy_above_hull_meV_per_atom": 14, "magnetic_order": "none"}, "notes_on_the_results": {"notes": ["The free electrons' plasma energy is 1.94 eV (2.2 along a, 1.7 along b and 1.9 along c). The plasmon is given for light polarised along a, where the crystal conducts best. That polarisation's ε₁ first rises through zero at 0.32 eV, but with an ε₂ of 83 that is too damped to count as a plasmon. The lowest zero that is sharp, or has little loss, is the plasmon at 16.79 eV.", "For light polarised along a, the ε₂ of the transitions between bands is already over 1 at 0.3 eV, the lowest energy that is looked at, so no onset is given. A clear window, in which it stays under 1 just above the plasmon, is looked for only where the plasmon lies under 5 eV.", "At 633 nm, by axis, ε is 0.75 + 23i along a, −5.8 + 25i along b and 5.1 + 24i along c. Depending on the polarisation, it reflects 55% along a, 62% along b and 54% along c, a contrast of 8 points.", "The absorption of a small sphere of it in water has no strong, clear peak between 0.5 and 5 eV, but rises to 55 μm² per μm³ by 5 eV. The sphere's plasmon needs ε₁ near −3.5 and a small ε₂.", "From 1.67 eV to 2.88 eV, ε₁ is negative for one polarisation and positive for another, and that is the widest of several such stretches. But to count as hyperbolic it has to be larger in size than ε₂ in both, and no such range is 0.05 eV wide. Within that stretch it comes nearest at 1.94 eV, where ε is 0.76 + 23i along a, −5.8 + 25i along b and 5.7 + 24i along c."]}, "run_times": {"this_property": ["r²SCAN single point with independent-particle optics (18 atoms, 192 k-points, 296 bands, k·p interpolation between the k-points): 91 s on 16 vCPUs (Intel Xeon)."]}}